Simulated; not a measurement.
{"fragment": "AlHF", "formula": "AlHF", "face": "RuAl(100)", "about": "Part of a network of reactions for the thermal atomic layer deposition of RuAl on itself. The slab was cut from the crystal at rev-vdW-DF2's lattice (a = 2.993 Å), and is 8.8 Å thick, with its lowest 57% of atoms held and Al outermost. In rev-vdW-DF2 it had the lowest surface energy of 8 endings of 5 low-index faces that aren't polar, each in its smallest cell, at chemical potentials midway between those of the film's equilibria with its two neighbouring solids. In rev-vdW-DF2's tests of this slab with Cl, CO and an adatom, a finer k-mesh than the energies' moved an energy of adsorption by up to 0.02 eV (0.9%), a wider cell (where the site was the same) by 0.02 eV (0.9%), and more held layers by 0.02 eV (1.2%), where the percentages are of those energies' mean size.", "method": "Plane-wave PAW DFT. rev-vdW-DF2 made the structures and vibrations, from starts that learned potentials proposed, and r²SCAN+rVV10, optB88-vdW and RPBE are single points on those structures. optB88-vdW is close kin to rev-vdW-DF2, so their agreement shows little, and RPBE has no dispersion, so it binds large fragments too weakly. A star marks what is adsorbed. Each fragment is alone in its cell on a clean face, where a film that grows is crowded and rough. Energies are electronic, with no zero-point energy unless they say so. The slab is Al48Ru36, with its lowest 48 atoms held, in a cell of 1.07 nm² by 25 Å, with a dipole correction. Its k-mesh is 2×2 shifted for structures and 3×3 for energies, which are extrapolated from a Gaussian smearing of 0.2 eV. Each energy had a search for lower electronic states. rev-vdW-DF2's also tested for a magnet, and the other methods have spin only where it found one. Free molecules and solids were relaxed in rev-vdW-DF2 too, in cells and meshes of their own, and each method has one cutoff for them and the slab. Atoms count as bonded within 1.22 times the sum of their covalent radii plus 0.1 Å, and hollows of different stacking aren't told apart. Wavenumbers are with the slab held still, so by the reduced mass the stretch of a bond to one of its atoms is too low, by up to about half where that atom is much the lighter.", "search": "The learned potential PET-MAD relaxed 40 starts, which were made by docking it at random sites. It then tried 16 changes to the lowest. Another learned potential relaxed 96 more starts. DFT relaxed 3 of the proposed structures.", "known_errors": ["Against 9 binding energies of H, O and small molecules on Ru, Rh and Ir, derived from measurements, the mean absolute error was 0.33 eV (29% of the mean size) in rev-vdW-DF2, 0.49 (43%) in r²SCAN+rVV10, 0.33 (29%) in optB88-vdW and 0.29 (25%) in RPBE. In rev-vdW-DF2, all of them were too strong. RPBE's error is mostly that of NH₃ and two alkanes, which it binds too weakly or not at all. In rev-vdW-DF2, 7 differences between them of over 0.2 eV (0.61 on average) were 25% off, and 100% had the right sign. So rev-vdW-DF2 missed our pass mark (0.2 eV and 25%, with differences under 50% off and 85% right in sign). Trends between faces are barely tested. No measured case had a halogen, a precursor or a large ligand, or was on Mo or a compound.", "In all 26 whole reactions that were checked against tabulated enthalpies (of metal halides, carbonyls and RuO₄), all four methods put the way from the gaseous precursor to the film too far uphill, by a mean 1.6 to 1.9 eV a molecule (47% to 57% of the mean size). Their spread doesn't show this error, and how it's shared among the steps is unknown.", "A random 75 early fragments were searched again, about three times as hard and from another seed. In rev-vdW-DF2 that found a state over 0.1 eV lower (3% of a mean formation energy) in 6 of them, by at most 0.8 eV. The larger ones among them had had about 50 to 65 starts on PET-MAD, where later ones have 112."], "first_starts_that_became_something_else_on_PET-MAD": {"AlF* + H*": 2}, "formation_energy_eV": {"reaction": "Al(solid) + HF(g) → AlHF*", "rev-vdW-DF2": -2.1, "r²SCAN+rVV10": -2.05, "optB88-vdW": -2.31, "RPBE": -1.7, "range": "0.61 eV, 30% of their mean size (0.26 eV without RPBE)", "signs": "agree"}, "in_rev-vdW-DF2": {"bonded": "Al to 4 Al and 1 Ru; F to 1 Al; H to 1 Al", "bonds_to_the_slab_Å": {"Al1–Al(s)": [2.71, 2.72, 2.89, 2.92], "Al1–Ru(s)": [3.07], "F2–Al(s)": [1.86], "H3–Al(s)": [1.76]}, "own_bonds_Å": {"Al1–F2": 1.9, "Al1–H3": 1.75}, "bader_charge_e": -1.01, "bader_charges_e": {"Al1": 0.83, "F2": -0.98, "H3": -0.86}, "work_function_eV": {"clean": 3.36, "with_it": 3.92}, "d_band_centre_of_the_bonded_atoms_when_clean_eV": -1.24, "largest_move_of_a_slab_atom_Å": 0.14, "poses_and_their_eV_above_it_on_the_structures_mesh": [["Al to 4 Al and 1 Ru; F to 1 Al; H to 1 Al", 0.0], ["Al to 4 Al and 1 Ru; F to 1 Al", 0.3]], "structure_Å": "Al1 0.00 0.00 1.88; F2 0.50 -1.84 1.94; H3 -1.69 -0.47 1.85; Ru(s) 0.13 -0.13 -1.18; Al(s) 0.57 -2.23 0.13; Al(s) -0.23 2.01 0.08; Al(s) 2.23 0.35 0.02; Al(s) -2.00 -0.56 0.12"}, "run_times": ["a search for a fragment's poses with the learned potential PET-MAD (87 atoms): 97 s on 16 vCPUs (AMD EPYC).", "relaxations with a learned potential, and not DFT (87 atoms): 9 s on one shared H100.", "rev-vdW-DF2 relaxation of a slab, 4 runs (84 to 87 atoms): 28 to 221 s each on 16 vCPUs (AMD EPYC, Intel Xeon).", "rev-vdW-DF2 single point on a slab, with a search for lower electronic states, 3 runs (84 to 87 atoms): 19 to 239 s each on 16 vCPUs (AMD EPYC).", "r²SCAN+rVV10 single point on a slab, with a search for lower electronic states, 2 runs (84 to 87 atoms): 89 to 283 s each on 16 vCPUs (AMD EPYC, Intel Xeon).", "optB88-vdW single point on a slab, with a search for lower electronic states, 2 runs (84 to 87 atoms): 30 to 42 s each on 16 vCPUs (AMD EPYC).", "RPBE single point on a slab, with a search for lower electronic states, 2 runs (84 to 87 atoms): 21 to 101 s each on 16 vCPUs (AMD EPYC).", "rev-vdW-DF2 force constants of an adsorbate by finite differences in the DFT code (87 atoms): 190 s on 16 vCPUs (AMD EPYC)."]}